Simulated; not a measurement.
{"formula": "Sc2MgMnC", "space_group": "P4/mmm", "property": "magnetic moments under pressure", "method": {"name": "r²SCAN, from cells of slightly less and more volume with the shape and atoms relaxed, at 0 K", "program": "dft", "known_error": "In our tests of r²SCAN on three strongly magnetic metals, the net moment's fall with pressure was within 12% of the measured one in two of them, but three times too small in YFe₂, and in 29 crystals whose d ln m/d ln V was 1 or more, another meta-GGA found no magnetic order in half, and typically differed by a factor of two in the rest."}, "notes": ["The remaining notes are on the crystal's structure and ground state.", "r²SCAN can give a metal moments that are too large, or that the real one lacks, and can choose the wrong order."], "structure": {"cell": {"a": 4.616, "c": 3.992}, "sites": [["Sc", "2e", 0, 0.5, 0.5], ["Mg", "1a", 0, 0, 0], ["Mn", "1c", 0.5, 0.5, 0], ["C", "1d", 0.5, 0.5, 0.5]], "relaxed_in": "r²SCAN", "starting_structure": "a calculated one from the Alexandria database"}, "values": {"log_moment_slope_with_log_volume": 0.82, "hydrostatic_bulk_modulus_GPa": 90.9}, "ground_state": {"method": "r²SCAN", "program": "dft", "energy_above_hull_meV_per_atom": 23, "magnetic_order": "antiferromagnetic"}, "notes_on_the_results": {"notes": ["With 2% less and more volume (steps of 0.02 in ln V), and the shape and atoms relaxed, in the same magnetic order, the pressure changes by +1.89 and −1.75 GPa, which is a bulk modulus of 90.9 GPa. Each 1% of volume changes a by 0.33% and c by 0.35%.", "The integral of the spin density's size, which is 0.85 μB per atom, changes by −1.67% when squeezed and by +1.59% when stretched, so d ln m/d ln V is 0.82."]}, "run_times": {"this_property": ["r²SCAN relaxation in a fixed cell, 5 runs (10 atoms, 512 k-points, spin-polarised, 1 step): 8 to 21 s each on 16 vCPUs, summing to 81 s."]}}